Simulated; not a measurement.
{"formula": "Ni2NbSn", "space_group": "Fm-3m", "property": "Raman spectrum", "method": {"name": "harmonic modes at Γ, from force constants by perturbation theory in r²SCAN", "program": "The DFT code, with our own scripts for the modes and their symmetries", "known_error": "In our tests on 8 metals, half of 23 measured Raman lines were met within 2.1%, but three were 13 to 15% off."}, "notes": ["The lines' areas aren't calculated.", "The k-points can move a metal's low modes far: in our tests a denser mesh raised one by half in one metal, and made a large imaginary one real in another.", "The values leave out spin–orbit coupling.", "The remaining notes are on the crystal's structure and ground state.", "A real form can lie above another if it is made at high pressure or temperature. DFT can also misrank two forms, as r²SCAN puts rutile above anatase, and hcp Co above bcc."], "caution": "Some of these results are doubtful; see the notes after them.", "values": {"lines_allowed_by_symmetry": 1, "strongest_line_cm-1": 118, "strongest_line_percent_of_area": null, "strongest_line_efficiency_1e-9_per_cm_per_sr": null, "total_efficiency_1e-9_per_cm_per_sr": null, "lines": [{"frequency_cm-1": 118, "symmetry": "T2g", "kinetic_energy_and_motion": "Ni 100%"}], "optical_modes_by_where_symmetry_allows_them": {"Raman": "T2g", "infrared": "2T1u"}}, "structure": {"cell": {"a": 6.149}, "sites": [["Ni", "8c", 0.25, 0.25, 0.25], ["Nb", "4a", 0, 0, 0], ["Sn", "4b", 0.5, 0.5, 0.5]], "relaxed_in": "r²SCAN", "starting_structure": "a measured one from the Crystallography Open Database"}, "ground_state": {"method": "r²SCAN", "program": "dft", "energy_above_hull_meV_per_atom": 88, "magnetic_order": "none"}, "notes_on_the_results": {"notes": ["In r²SCAN the crystal has no gap, so any laser would be in resonance.", "Its harmonic spectrum, by frozen waves, has a mode of 56i cm⁻¹ at X, so the crystal may distort at 0 K, and all of this is for the undistorted structure.", "The remaining notes are on the crystal's structure and ground state.", "Another structure of this formula, one from Alexandria in space group P6_3/mmc, lies 47 meV per atom below the crystal."]}, "run_times": {"this_property": ["r²SCAN DFPT Γ-point phonons with their ground state (4 atoms, 15×15×15 k-mesh): 2.0 min on 16 vCPUs (AMD EPYC)."]}}